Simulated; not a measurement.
{"formula": "Ag2In2Te3S", "space_group": "C2", "property": "point defect", "of": {"defect": "Sn on In's site"}, "method": {"name": "DD-RSH-CAM supercell at one k-point, with the atoms held where r²SCAN+rVV10 left them after a search in PBEsol, and corrected for its size", "program": "VASP 6.6.1, with our DFT code for the band gap and the permittivities, and pydefect 0.10.1 for the correction", "known_error": "Seventeen donors' levels were 0.19 eV from measured ones on average, but the six deeper than 0.1 eV were 0.4 off and the worst 1.7."}, "notes": ["Charges from +1 to −1 were calculated, in a supercell of 48 atoms whose images lie 11.8 Å apart. There, at one mean-value k-point, away from Γ, VASP relaxed eleven defect structures with PBEsol, and then, with r²SCAN+rVV10, the best at each charge that the defect held. A relaxation stops, often at its first step in the second functional, once it is predicted to gain under 4 meV more in the first or 8 meV in the second, and that gain is counted. One that runs out of steps may have up to 50 meV left. The size correction (after Kumagai and Oba) uses a static permittivity of 11.6 to 12.4 by axis.", "Only the nearest neighbours are listed, so longer bonds may be left out.", "The remaining notes are on the crystal's structure and ground state.", "r²SCAN+rVV10 puts Cu's and Ag's filled d levels too high, so such a compound's gap is typically 0.6 to 1.1 eV too narrow, and can close.", "With spin–orbit coupling a gap in r²SCAN+rVV10 is usually too narrow, so it needn't be nearer the real one than the gap without."], "caution": "Some of these results are doubtful; see the notes after them.", "values": {"host_band_gap_eV": 1.32, "stable_charges": [1, 0, -1], "transition_levels": [{"charges": "+1/0", "above_valence_band_eV": 1.14, "below_conduction_band_eV": 0.18}, {"charges": "0/-1", "above_valence_band_eV": 1.24, "below_conduction_band_eV": 0.08}]}, "structure": {"cell": {"a": 13.753, "b": 6.366, "c": 6.272, "beta": 116.12}, "sites": [["Ag", "4c", 0.1113, 0, 0.8247], ["In", "4c", 0.1216, 0.4691, 0.3816], ["Te", "2a", 0, 0.735, 0], ["Te", "4c", 0.248, 0.2225, 0.2353], ["S", "2b", 0, 0.2532, 0.5]], "relaxed_in": "r²SCAN+rVV10", "starting_structure": "a calculated one, made by putting other elements into a structure from the Materials Project or the Crystallography Open Database and relaxing it with the learned potential PET-OMat"}, "ground_state": {"method": "r²SCAN+rVV10", "program": "our DFT code", "energy_above_hull_meV_per_atom": 22, "magnetic_order": "none"}, "notes_on_the_results": {"notes": ["VASP then ran DD-RSH-CAM on three of the defect's structures and on the perfect cell, with the atoms held. Those are the states that were stable in r²SCAN or might become so, and the hybrid hasn't tested any other charge. The valence-band top is the perfect cell's highest level, moved by r²SCAN's step from its k-point to the true top, and the gap of 1.3 eV is DD-RSH-CAM's by our DFT code. These values leave out spin–orbit coupling, which narrows the ground state's gap by 0.11 eV. DD-RSH-CAM's share of exact exchange falls from 100% at short range to 11% at long range, which is the inverse of the crystal's electronic permittivity, and is half way between at 0.4 Å.", "As the Fermi level rises through the gap, the defect's charge goes from +1 to 0, then −1. (+1/0) lies 1.14 eV above the valence-band top and 0.18 eV below the conduction-band bottom. (0/−1) lies 1.24 eV above the valence-band top and 0.08 eV below the conduction-band bottom.", "Counting from the valence-band top, the study from r²SCAN+rVV10's energies, in HSE06's gap of 1.1 eV, has (+1/0) at 0.90 eV; (0/−1) at 1.03 eV. That puts (+1/0) 0.16 eV and (0/−1) 0.04 eV below HSE06's conduction-band bottom.", "At a charge of +1, it has 1 S at 2.47 Å and 3 Te at 2.79 Å, where In had 1 S at 2.52 Å and 3 Te at 2.79 Å. At a charge of 0, with one unpaired electron and 82% of the atoms' spin on one Sn, three Te and one S, it has 1 S at 2.61 Å and 3 Te at 2.89 Å, where In had 1 S at 2.52 Å and 3 Te at 2.79 Å. At a charge of −1, it has 1 S at 2.82 Å and 3 Te at 3.00 to 3.03 Å, where In had 1 S at 2.52 Å and 3 Te at 2.79 Å, and lies 0.5 Å off the site, and one S atom has moved 0.7 Å away from the defect's site.", "The charge 0 is stable by only 0.05 eV, which is within this method's error, so it may not be stable at all. The level (0/−1) lies so near the conduction-band bottom that the charge −1 may not be stable."]}, "run_times": {"this_property": ["Our DFT code, r²SCAN DFPT permittivity and Born charges with their ground state (8 atoms, 147 k-points, further k-points of its own for the field's response): 88 s on 16 vCPUs (Intel Xeon).", "Our DFT code, RPA@r²SCAN dielectric matrix at one q-point with its ground state (8 atoms, 4 k-points, 1,028 empty bands, 150 eV screening cutoff): 26 s on 16 vCPUs (AMD EPYC).", "Our DFT code, DD-RSH-CAM single point (8 atoms, 60 k-points): 1.9 min on 16 vCPUs (AMD EPYC).", "Our DFT code, DD-RSH-CAM's screened stand-in single point with band energies (8 atoms, 60 k-points, bands at 1 k-point): 2.5 min on 16 vCPUs (AMD EPYC).", "Our DFT code, r²SCAN single point, 2 runs (8 atoms): 9 s (36 k-points) and 50 s (147 k-points) on 4 vCPUs.", "Our DFT code, r²SCAN single point with band energies, 3 runs (8 atoms): from 18 s (96 k-points, bands at 5 k-points) to 88 s (96 k-points, bands at 141 k-points) on 4 vCPUs, summing to 2.1 min.", "Our DFT code, HSE06 single point with band energies (8 atoms, 60 k-points, bands at 1 k-point): 2.1 min on 16 vCPUs (AMD EPYC).", "Our DFT code, HSE06 single point (8 atoms, 60 k-points): 2.0 min on 16 vCPUs (AMD EPYC).", "Our DFT code, r²SCAN DFPT Γ-point phonons, permittivity and Born charges with their ground state (8 atoms, 147 k-points, further k-points of its own for the field's response): 9.1 min on 4 vCPUs (Intel Xeon 6975P-C).", "pydefect, finite-size charge corrections, 12 runs: 2 s each on 4 vCPUs (AMD EPYC), summing to 24 s.", "Its runs, timed or not, include those on the perfect crystal, and the semilocal search for the defect's structures."]}}